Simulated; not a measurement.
{"series": "The residual resistivity of carbides with S on sites of C, about 12 for each 100 of all the crystal's sites", "what_changes": "the host", "about": "These values are gathered from the members' own records, and the series may have further members that aren't given here. A pair of members is compared in the methods that have both. The methods disagree on it if two put it in opposite orders, each by more than any stated margin, and it's otherwise too close to tell if one is within that margin. Signs are counted likewise. A percentage is null where the mean size is within the margin. Agreement between methods doesn't show that they're right.", "quantities": [{"quantity": "the residual resistivity, in µΩ·cm", "methods_and_checks": ["The Kubo–Greenwood formula on plane-wave DFT in VASP, with our own extrapolation from an added scattering rate η to none, in three random supercells of about 200 sites, with their atoms at rest after relaxations by a learned potential and then PBEsol. The cells' scatter leaves a value unsure by several per cent or more, in all the methods alike, so close members' order is unsure. We didn't calculate whether a crystal would hold so much disorder. We compared about 680 of our results with about 3 defects for each 100 sites, in PBEsol, with the dilute limit by another method and program, which they needn't match exactly. In hosts with ample carriers, about 530 defects with no spin gave a median of 0.99 times that limit, with four fifths between 0.78 and 1.22 times, and all between 0.3 and 2.5. Another 70 weak scatterers, whose limit is under 5 µΩ·cm, gave 0.8 to 2.3 times, and 34 that were run with spin 0.2 to 1.9. In semimetals and other hosts with few carriers, 46 gave 0.1 to 3.3 times. That leaves out the cases that we call unresolved and ten whose guests lay in another place, and no larger amount was compared. The functionals share these errors, so their spread is no bound on them. This method narrowly passed its lab check on crystals. r²SCAN (or PBEsol, for three with moments) was off by a factor of 1.32 on average, where our limit for passing is 1.35, against the measured residual resistivities of 21 crystals with 2 to 26% of vacancies or solutes. It gave 0.6 to 1.3 times the measured value, but 3.5 times for one nitride whose perfect crystal is unstable. It put in the right order all ten pairs that differ only in amount, and whose measured values differ by over 20%. None had interstitials or exchanged atoms, and none was of NiAl, TiN, Ru, Mo, Rh or Ir."], "members": [{"member": "TaC (rock salt), with 12.0 for each 100 of all its sites, which is 24% of its C sites", "r²SCAN": 99.7, "PBEsol": 95.7, "LDA": 96.2}, {"member": "WC (WC type), with 11.8 for each 100 of all its sites, which is 24% of its C sites", "r²SCAN": 82.2, "PBEsol": 77.2, "LDA": 77.0}], "agreement": {"margin": 2.0, "all methods": {"on_each_member's_sign": {"agree": 2, "disagree": 0}, "on_each_pair's_order": {"agree": 1, "disagree": 0}}, "PBEsol against r²SCAN": {"on_each_member's_sign": {"agree": 2, "disagree": 0}, "on_each_pair's_order": {"agree": 1, "disagree": 0}, "mean_difference": -4.5, "mean_absolute_difference_as_percent_of_the_mean_size": 4.9, "mean_absolute_difference_in_changes_between_members_as_percent_of_their_mean_size": 5.7}, "LDA against r²SCAN": {"on_each_member's_sign": {"agree": 2, "disagree": 0}, "on_each_pair's_order": {"agree": 1, "disagree": 0}, "mean_difference": -4.35, "mean_absolute_difference_as_percent_of_the_mean_size": 4.8, "mean_absolute_difference_in_changes_between_members_as_percent_of_their_mean_size": 9.7}}}]}